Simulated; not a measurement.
{"formula": "CsKEu2I6", "space_group": "Amm2", "property": "effective masses", "method": {"name": "r²SCAN+rVV10 without spin–orbit coupling or phonons, as the bare bands' conductivity masses, averaged over each edge's carriers at 300 K", "program": "The DFT code and BoltzTraP2 26.3.1", "known_error": "We have no test on magnets or on bands as narrow as its holes', whose masses depend strongly on the functional, and whose real carriers often hop as small polarons."}, "notes": ["A carrier's mass is the harmonic mean over directions.", "The distance to the next band is the least at one k-point, among the states within 0.1 eV of the edge.", "A density-of-states mass is that of one band with both spins which would hold as many carriers.", "Spin–orbit coupling on its heavy atoms can change the masses markedly.", "The moments are held in their order, which a real crystal may have lost at 300 K. Another order, even of nearly the same energy, can halve or double a heavy mass.", "r²SCAN+rVV10 puts europium's filled 4f states too high, so the holes here may be theirs where a real crystal's aren't.", "The remaining notes are on the crystal's structure and ground state.", "r²SCAN can make the volume of a compound of divalent Eu 5% too small.", "r²SCAN puts europium's filled 4f states too high, so the real gap may be much wider than r²SCAN's.", "With spin–orbit coupling a gap in r²SCAN+rVV10 is usually too narrow, so it needn't be nearer the real one than the gap without.", "r²SCAN+rVV10 can choose the wrong magnetic order, or give one to a crystal that really has none."], "caution": "Some of these results are doubtful; see the notes after them.", "structure": {"cell": {"a": 6.379, "b": 12.17, "c": 12.205}, "sites": [["Cs", "2a", 0, 0, 0], ["K", "2a", 0, 0, 0.4458], ["Eu", "4e", 0.5, 0.2478, 0.7468], ["I", "2b", 0.5, 0, 0.1777], ["I", "2b", 0.5, 0, 0.8257], ["I", "4d", 0, 0.238, 0.2546], ["I", "4e", 0.5, 0.1701, 0.4971]], "relaxed_in": "r²SCAN+rVV10", "starting_structure": "a calculated one, made by putting other elements into a structure from the Materials Project or the Crystallography Open Database and relaxing it with the learned potential PET-OMat"}, "values": {"electron_mass_mₑ": 0.61, "electron_masses_by_direction_mₑ": {"along a": 0.41, "along b": 0.48, "along c": 2.2}, "electron_density_of_states_mass_mₑ": 0.47, "effective_density_of_conduction_states_at_300_K_per_cm3": 8e+18, "conduction_bottom_at": "Γ", "distance_to_the_next_conduction_band_of_its_spin_eV": 0.08, "distance_to_the_conduction_bottom_of_the_other_spin_eV": 0.33, "hole_mass_mₑ": 24, "hole_masses_by_direction_mₑ": {"along c": 20, "along b": 21, "along a": 34}, "hole_density_of_states_mass_mₑ": 14, "effective_density_of_valence_states_at_300_K_per_cm3": 1.3e+21, "valence_top_at": "Γ", "distance_to_the_next_valence_band_of_its_spin_eV": 0.0, "distance_to_the_valence_top_of_the_other_spin_eV": 2.71}, "ground_state": {"method": "r²SCAN+rVV10", "program": "dft", "energy_above_hull_meV_per_atom": 53, "magnetic_order": "ferromagnetic", "kind_of_order_is_decided_in_this_method": false}, "notes_on_the_results": {"notes": ["Two bands of one spin meet at the valence top, to within 5 meV.", "The gap of these bands, 1.25 eV, is well under HSE06's, 3.31, so their edges may be other states than the real ones, or have other shapes.", "The remaining notes are on the crystal's structure and ground state.", "The magnetic order is undecided, since the lowest states are too close to rank with confidence.", "The gap depends on the order: in r²SCAN+rVV10 and on the same k-points, another state, with opposed spins and no net moment, has a gap that is 0.20 eV wider."]}, "run_times": {"this_property": ["r²SCAN+rVV10 single point with band energies, 6 runs (10 atoms, 72 k-points, spin-polarised): from 13 s (bands at 21 k-points) to 3.2 min (bands at 320 k-points) on 16 vCPUs, summing to 9.2 min.", "BoltzTraP2, band interpolation and Boltzmann transport (10 atoms, 20 bands, 337 irreducible k-points): 12 s on 4 vCPUs (Intel Xeon).", "Together these used 2.5 vCPU-hours."]}}